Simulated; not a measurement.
{"formula": "Sr2Au2BiP", "space_group": "P-6m2", "property": "plasma frequency and Fermi velocity", "method": {"name": "r²SCAN+rVV10", "program": "The DFT code and BoltzTraP2 26.3.1", "known_error": "In our tests on 28 metals, its plasma frequencies missed the measured ones by 13% in the median and were mostly too high, most of all in the magnets Fe and FeSn, at 1.7 and 2.6 times the measured."}, "caution": "Some of these results are doubtful; see the notes after them.", "structure": {"cell": {"a": 4.622, "c": 8.519}, "sites": [["Sr", "2g", 0, 0, 0.2337], ["Au", "1c", "1/3", "2/3", 0], ["Au", "1f", "2/3", "1/3", 0.5], ["Bi", "1d", "1/3", "2/3", 0.5], ["P", "1e", "2/3", "1/3", 0]], "relaxed_in": "r²SCAN+rVV10", "starting_structure": "a calculated one from the Open Quantum Materials Database"}, "values": {"plasma_frequency_eV": null, "rms_fermi_velocity_1e5_m_per_s": null, "resistivity_times_mean_free_path_1e-16_ohm_m2": null}, "ground_state": {"method": "r²SCAN+rVV10", "program": "dft", "energy_above_hull_meV_per_atom": 84, "magnetic_order": "none"}, "notes_on_the_results": {"notes": ["The sums over the Fermi surface are at 300 K, without spin–orbit coupling. The plasma frequency is Drude's, unscreened. All electrons are taken to have one mean free path λ, which isn't calculated. Correlations that make electrons heavier are left out. The figures below failed a check, so they are only a guide, and aren't given as values.", "The plasma frequency is 1.47 eV in the ab plane and 0.12 along c, with a root mean square of 1.20. The root-mean-square velocity is 4.83 × 10⁵ m/s. On their own k-mesh, these sums have 0.062 states per eV and atom at the Fermi level.", "The resistivity times λ is 124 × 10⁻¹⁶ Ω m² in the ab plane and 12000 along c, with a harmonic mean of 184. A product of over 999 isn't given as a value, since it is only rough, and the k-mesh's noise can make it far too low.", "These figures aren't settled: between the two densest k-meshes that were used, the lowest, the middle and the highest plasma frequency differ by 0.01, 0.20 and 0.20 eV, and their root mean square by 14%.", "A plasma frequency under 0.2 eV may be mostly the k-mesh's noise.", "These figures fail our check of the slopes at some points, where the interpolated ones are about 8% too shallow.", "The remaining notes are on the crystal's structure and ground state.", "The ground state's bands, in r²SCAN+rVV10, touch or overlap only slightly, and that functional can close a real gap.", "Spin–orbit coupling takes the ground state's density of states at the Fermi level from 0.05 to 0.08 per eV per atom."]}, "run_times": {"this_property": ["r²SCAN+rVV10 single point with band energies, 2 runs (6 atoms, 196 k-points): 10 s (bands at 56 k-points) and 13 s (bands at 120 k-points) on 4 vCPUs (AMD EPYC).", "r²SCAN+rVV10 single point with band energies, 17 runs (6 atoms, 196 k-points): from 6 s (bands at 320 k-points) to 21 s (bands at 2,054 k-points) on 16 vCPUs, summing to 4.0 min.", "BoltzTraP2, band interpolation and Boltzmann transport, 5 runs (6 atoms, 3 bands): from 3 s (56 irreducible k-points) to 22 s (1,764 irreducible k-points) on 4 vCPUs (Intel Xeon), summing to 36 s.", "BoltzTraP2, band interpolation and Boltzmann transport, 2 runs (6 atoms, 3 bands): 2.0 min (4,640 irreducible k-points) and 14 min (12,320 irreducible k-points) on 32 vCPUs.", "Together these used 9.7 vCPU-hours."]}}